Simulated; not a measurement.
{"formula": "BiV5O10", "space_group": "C2/m", "property": "Bader charges", "method": {"name": "r²SCAN+U (U = 1 eV on V), with Bader's analysis of the density", "program": "our DFT code", "known_error": "In our tests on over 100 crystals, our DFT code's and VASP's mean charges of an element differed by 0.01 e in the median, and by about 0.3 e at most, in perchlorates, where our DFT code's match a calculation with all the electrons."}, "notes": ["Sites are numbered by element in the order of the structure's list, and are given only where an element's atoms differ by 0.05 e or more.", "A Bader charge is not an oxidation state: in a salt it's usually smaller, and in an alloy it also counts how the atoms share the space.", "Our own script averages the atoms' charges, and gives any maximum of the density on a bond between two like atoms of a non-metal or metalloid to those atoms.", "The values leave out spin–orbit coupling.", "The remaining notes are on the crystal's structure and ground state.", "The crystal's structure is within 0.1 Å of space group I4/m.", "In our tests on oxides, the gap in r²SCAN with a U missed measured ones by 0.5 eV on average, and was about as often too wide as too narrow.", "r²SCAN+U can choose the wrong magnetic order, or give one to a crystal that really has none."], "caution": "The crystal's structure or ground state is in some doubt; see the notes after the results.", "values": {"mean_charges_e": {"Bi": 1.41, "V": 2.11, "O": -1.2}, "charges_of_unlike_sites_e": {"Bi1": 1.38, "Bi2": 1.44, "V1": 2.0, "V2": 2.02, "V3": 2.18, "V4": 2.02, "V5": 2.17, "V6": 2.18, "O1": -1.19, "O2": -1.17, "O3": -1.18, "O4": -1.15, "O5": -1.16, "O6": -1.19, "O7": -1.26, "O8": -1.25, "O9": -1.15, "O10": -1.16, "O11": -1.24, "O12": -1.23}, "mean_basin_volumes_Å3": {"Bi": 24.4, "V": 7.3, "O": 12.2}}, "structure": {"cell": {"a": 13.909, "b": 15.087, "c": 9.811, "beta": 134.84}, "sites": [["Bi", "4g", 0, 0.1112, 0], ["Bi", "4g", 0, 0.3184, 0], ["V", "4i", 0.1472, 0, 0.4769], ["V", "4i", 0.3303, 0, 0.1828], ["V", "8j", 0.1413, 0.4029, 0.4687], ["V", "8j", 0.1439, 0.2007, 0.4719], ["V", "8j", 0.1679, 0.0978, 0.8106], ["V", "8j", 0.1699, 0.2971, 0.81], ["O", "4i", 0.0444, 0, 0.7197], ["O", "4i", 0.2938, 0, 0.9534], ["O", "4i", 0.3339, 0, 0.3805], ["O", "4i", 0.3439, 0, 0.6406], ["O", "8j", 0.04, 0.3966, 0.7034], ["O", "8j", 0.0468, 0.2004, 0.7156], ["O", "8j", 0.1521, 0.3029, 0.3445], ["O", "8j", 0.1549, 0.1037, 0.3475], ["O", "8j", 0.1572, 0.1004, 0.6201], ["O", "8j", 0.1638, 0.3004, 0.6233], ["O", "8j", 0.1962, 0.1043, 0.0456], ["O", "8j", 0.1959, 0.3014, 0.0427]], "relaxed_in": "r²SCAN+U (U = 1 eV on V)", "starting_structure": "a calculated one from the Materials Project"}, "ground_state": {"method": "r²SCAN+U", "program": "our DFT code", "energy_above_hull_meV_per_atom": 7, "magnetic_order": "ferromagnetic", "kind_of_order_is_decided_in_this_method": false}, "notes_on_the_results": {"notes": ["The remaining notes are on the crystal's structure and ground state.", "The crystal's relaxation began in space group P-1 with 64 atoms in the primitive cell, and ended within 0.03 Å of the higher symmetry of space group C2/m.", "The magnetic order is undecided, since the lowest states are too close to rank with confidence.", "The gap depends on the order: in r²SCAN+U and on the same k-points, another state, with opposed spins and no net moment, has a gap that is 0.17 eV wider.", "The ground state's band edges weren't searched for again with spin–orbit coupling, so its gap with that may be too wide."]}, "run_times": {"this_property": ["Our DFT code, r²SCAN+U single point with Bader charges (64 atoms, 4×4×4 k-mesh, spin-polarised): 12 min on 16 vCPUs (AMD EPYC)."]}}